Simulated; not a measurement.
{"formula": "InSnVF6", "space_group": "P1", "property": "piezoelectric response", "method": {"name": "r²SCAN+U+rVV10 (U = 1 eV on V), from the Berry phases and stresses of strained cells, the Born charges and the vibrations at Γ, at 0 K, with those charges from Berry phases, and with the electronic permittivity in HSE06, in its magnetic order", "program": "dft", "known_error": "In our tests of r²SCAN on three crystals like wurtzite, d₃₃ was 2 to 20% from the measured one, and a soft crystal's coefficients, or those whose electrons' and atoms' parts largely cancel, can be much further off; none of those tests was on a magnet."}, "notes": ["Perturbation theory here doesn't take r²SCAN with spin, so the electronic permittivity, on which k² and g rest in part, is HSE06's. In our tests HSE06's electronic permittivity was 5% below the measured one in MnO, and 7 to 25% below PBEsol+U's in four oxides.", "The coefficients are the independent ones of one domain, in Voigt's notation, with x along a and y in the plane of a and b. e is for a held strain, and d for a free crystal. Both change sign in the inverted crystal.", "The values leave out spin–orbit coupling.", "The remaining notes are on the crystal's structure and ground state.", "In our tests on five chlorides and bromides, the gap in r²SCAN with a U was up to 1.5 eV too narrow. We have tested no fluoride, whose gap may be several eV too narrow.", "r²SCAN+U+rVV10 can choose the wrong magnetic order, or give one to a crystal that really has none."], "caution": "The crystal's structure or ground state is in some doubt; see the notes after the results.", "values": {"largest_longitudinal_e_C_per_m2": 0.65, "largest_longitudinal_d_pC_per_N": 17.5, "largest_shear_d_pC_per_N": 26.4, "size_of_hydrostatic_d_pC_per_N": 18.5, "largest_longitudinal_g_mV_m_per_N": 151, "largest_thickness_coupling_k2_percent": 7.0, "largest_shear_thickness_coupling_k2_percent": 4.7, "largest_clamped_film_e31f_C_per_m2": 0.31, "largest_harvesting_figure_GPa": 0.89, "e_C_per_m2": {"e11": 0.43, "e12": 0.38, "e13": 0.32, "e14": -0.05, "e15": -0.02, "e16": -0.02, "e21": -0.01, "e22": -0.24, "e23": 0.04, "e24": 0.0, "e25": 0.26, "e26": 0.19, "e31": 0.06, "e32": -0.32, "e33": -0.13, "e34": 0.0, "e35": 0.26, "e36": 0.07}, "d_pC_per_N": {"d11": 17.0, "d12": 3.6, "d13": -2.2, "d14": -11.9, "d15": -1.4, "d16": -1.7, "d21": -0.3, "d22": -4.4, "d23": 3.0, "d24": 5.0, "d25": 15.2, "d26": 13.2, "d31": 6.1, "d32": -4.6, "d33": -2.4, "d34": -0.9, "d35": 16.9, "d36": 3.1}}, "structure": {"cell": {"a": 4.821, "b": 5.713, "c": 5.623, "alpha": 114.36, "beta": 88.95, "gamma": 91.22}, "sites": [["In", "1a", 0, 0, 0], ["Sn", "1a", 0.4684, 0.331, 0.6518], ["V", "1a", 0.5683, 0.6702, 0.3449], ["F", "1a", 0.2888, 0.8154, 0.2246], ["F", "1a", 0.3854, 0.7736, 0.6814], ["F", "1a", 0.3785, 0.3293, 0.2545], ["F", "1a", 0.7585, 0.0163, 0.4694], ["F", "1a", 0.7595, 0.5447, 0.016], ["F", "1a", 0.808, 0.5083, 0.514]], "relaxed_in": "r²SCAN+U+rVV10 (U = 1 eV on V)", "starting_structure": "a calculated one from the Alexandria database"}, "ground_state": {"method": "r²SCAN+U+rVV10", "program": "dft", "energy_above_hull_meV_per_atom": 80, "magnetic_order": "ferromagnetic", "kind_of_order_is_decided_in_this_method": false}, "notes_on_the_results": {"notes": ["Elastic constants, with the atoms free and no field: C₁₁ = 25.6, C₁₂ = 11.5, C₁₃ = 15.1, C₂₂ = 74.4, C₂₃ = 27.1, C₃₃ = 58.2, C₄₄ = 8.1, C₅₅ = 15.7 and C₆₆ = 11.6 GPa, among others.", "The longitudinal e is largest in size along (x, y, z) = (−0.61, 0.65, 0.46), at −0.65 C/m². Of that, +0.38 comes from the electrons with the atoms held, and −1.03 from the atoms' shifts.", "A plate's most nearly longitudinal thickness vibration has a coupling k² of up to 7.0%, with the plate's normal along (x, y, z) = (−0.91, 0.33, 0.24). Along it, the static permittivity with the cell held is 12.8, and the stiffness against stretching is 31 GPa. A shear thickness vibration's k² is up to 4.7%, with the normal along (x, y, z) = (0.28, 0.83, 0.48). Its motion is along (x, y, z) = (0.88, −0.26, 0.40), with an e of 0.40 C/m² in size and a stiffness at zero field of 16.0 GPa. The static permittivity along that normal is 22.9.", "In a film that its substrate holds in the plane, the transverse coefficient e₃₁,f, which is the charge on its faces for a stretch in the plane, is up to 0.31 C/m² in size, with the film's normal along (x, y, z) = (0.15, 0.99, 0.00). With that normal, e₃₁,f is +0.31 C/m² for a stretch along (x, y, z) = (0.60, −0.09, 0.80), against −0.16 for one across that. Of the +0.31, −0.02 comes from the electrons with the atoms held, and +0.33 from the atoms' shifts, to which the vibration at 61 cm⁻¹ (59% In and 24% F, by kinetic energy) gives +0.29. The harvesting figure e₃₁,f²/ε is up to 0.89 GPa, with the normal along (x, y, z) = (−0.92, 0.00, 0.39), where the film's relative permittivity is 12.2.", "In size, the largest longitudinal d is 17.5 pC/N, along (x, y, z) = (0.98, 0.00, 0.18). The largest voltage coefficient g of a plate with electrodes on its faces, which is d over the free crystal's permittivity, both along its normal, is 151 mV m/N, along (x, y, z) = (−1.00, 0.00, 0.07). The largest shear coefficient of any cut is 26.4 pC/N in size, with the field along (x, y, z) = (0.25, 0.62, 0.74), and the shear in a plane that contains the field. The hydrostatic coefficient, which is the polarisation that an equal pressure on all sides gives, is 18.5 pC/N in size.", "For comparison, the crystal was relaxed again and calculated wholly in PBEsol, with a U of 2.4 eV on V, without dispersion forces. Its volume there is 6.7% larger. Its gap on the k-mesh is then 1.71 eV. That gives a largest longitudinal e of 0.90 C/m² and d of 53.3 pC/N. That relaxation, and any run in PBEsol with phonons or Berry phases, count in this record's times, but not in its values.", "The remaining notes are on the crystal's structure and ground state.", "The crystal's relaxation moved far from the starting structure.", "The magnetic order is undecided, since the lowest states are too close to rank with confidence.", "The gap depends on the order: in r²SCAN+U+rVV10 and on the same k-points, another state, with opposed spins and no net moment, has a gap that is 0.08 eV wider."]}, "run_times": {"this_property": ["r²SCAN+U+rVV10 finite-difference Γ-point phonons with their ground state (9 atoms, 120 k-points, spin-polarised): 5.1 min on 16 vCPUs (AMD EPYC).", "r²SCAN+U+rVV10 single point with Berry-phase polarisation, 68 runs (9 atoms, spin-polarised): from 10 s (150 k-points) to 41 s (252 k-points) on 16 vCPUs, summing to 24 min.", "HSE06 single point (9 atoms, 36 k-points, spin-polarised): 1.9 min on 16 vCPUs (AMD EPYC).", "HSE06 DFPT permittivity and Born charges with their ground state (9 atoms, 36 k-points, further k-points of its own for the field's response, spin-polarised): 4.3 min on 16 vCPUs (AMD EPYC).", "PBEsol+U single point, 4 runs (9 atoms, spin-polarised): from 11 s (36 k-points, light settings) to 16 s (64 k-points) on 4 vCPUs (AMD EPYC), summing to 53 s.", "PBEsol+U search for the lowest filling of the orbitals, 2 runs (9 atoms, 3×3×3 k-mesh, spin-polarised, light settings): 13 to 39 s each on 4 vCPUs (AMD EPYC).", "PBEsol+U relaxation, 3 runs (9 atoms, spin-polarised): from 11 s (64 k-points, 2 steps) to 24 s (64 k-points, 11 steps) on 16 vCPUs (AMD EPYC), summing to 55 s.", "PBEsol+U single point with band energies, 3 runs (9 atoms, 280 k-points, spin-polarised): from 16 s (bands at 15 k-points) to 25 s (bands at 205 k-points) on 16 vCPUs (AMD EPYC), summing to 60 s.", "PBEsol+U DFPT Γ-point phonons, permittivity and Born charges with their ground state (9 atoms, 120 k-points, further k-points of its own for the field's response, spin-polarised): 3.1 min on 16 vCPUs (Intel Xeon).", "PBEsol+U single point with Berry-phase polarisation, 13 runs (9 atoms, 252 k-points, spin-polarised): 13 to 27 s each on 16 vCPUs, summing to 4.1 min.", "Together these used 12 vCPU-hours."]}}